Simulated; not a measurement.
{"formula": "Sr2SnO4", "space_group": "P4_2/ncm", "property": "Seebeck coefficient against doping and temperature", "of": {"carriers": "holes"}, "method": {"name": "Boltzmann equation at a constant relaxation time, on r²SCAN's bands with spin–orbit coupling", "program": "The DFT code and BoltzTraP2 26.3.1", "known_error": "In our only tests with gaps over 1 eV in r²SCAN, on three oxides and TiCoSb, whose gaps reach 2.2 eV, it fell short of all 14 measured coefficients, typically by a third. Our checks add no k-points between the lines that a note describes, so a value can occasionally be off by several times what they show, above all where many bands cross near an edge, as in a supercell."}, "notes": ["Each mass is that of one parabolic band with as many holes and the same conductivity or Seebeck coefficient.", "The values without an axis are for grains of all orientations side by side.", "While one sign of carrier conducts, the coefficient depends on how the relaxation time changes with energy, and not on its length. The second set of values has scattering in proportion to the density of states, which in doped crystals missed measurements by more, nearly always falling short, and sometimes had the wrong sign.", "Doping only moves the Fermi level in the static crystal's bands, which is crude at 10²¹ per cm³. Phonon drag and polarons are left out, and whether the crystal can be so doped or so heated isn't calculated.", "The remaining notes are on the crystal's structure and ground state.", "The gap in r²SCAN is typically 20 to 30% too narrow, by our tests."], "caution": "Some of these results are doubtful; see the notes after them.", "values": {"net_doping_per_cm3": [1e+18, 1e+19, 1e+20, 1e+21], "seebeck_coefficient_microvolt_per_K": {"300 K": [729, 531, 338, 166], "600 K": [823, 624, 426, 232], "900 K": [871, 673, 475, 278]}, "seebeck_coefficient_with_scattering_by_density_of_states_microvolt_per_K": {"300 K": [611, 413, 219, 50], "600 K": [733, 534, 337, 147], "900 K": [798, 600, 402, 209]}, "seebeck_coefficient_by_axis_microvolt_per_K": {"a": {"300 K": [756, 558, 364, 184], "600 K": [840, 642, 444, 248], "900 K": [890, 692, 493, 297]}, "c": {"300 K": [704, 507, 314, 147], "600 K": [801, 602, 404, null], "900 K": [null, null, null, null]}}, "conductivity_over_relaxation_time_1e18_per_ohm_m_s": {"300 K": [0.0055, 0.054, 0.52, 4.2], "600 K": [0.0029, 0.029, 0.29, 2.6], "900 K": [0.0021, 0.021, 0.21, 1.9]}, "conductivity_over_relaxation_time_by_axis_1e18_per_ohm_m_s": {"a": {"300 K": [0.0039, 0.039, 0.38, 3.3], "600 K": [0.0024, 0.024, 0.24, 2.3], "900 K": [0.0019, 0.019, 0.19, 1.8]}, "c": {"300 K": [0.0086, 0.086, 0.82, 5.9], "600 K": [0.0038, 0.038, 0.38, null], "900 K": [null, null, null, null]}}, "fermi_level_below_the_valence_band_top_eV": {"300 K": [-0.15, -0.09, -0.03, 0.04], "600 K": [-0.38, -0.26, -0.14, -0.02], "900 K": [-0.63, -0.45, -0.27, -0.09]}, "conductivity_mass_in_electron_masses": {"300 K": [5.2, 5.2, 5.4, 6.7], "600 K": [9.7, 9.8, 9.8, 11], "900 K": [14, 14, 14, 14]}, "seebeck_mass_in_electron_masses": {"300 K": [6.2, 6.2, 6.4, 7.1], "600 K": [6.4, 6.4, 6.4, 6.3], "900 K": [6.2, 6.2, 6.2, 6.2]}, "highest_power_factor_over_relaxation_time_1e10_W_per_m_K2_s": {"300 K": 12, "600 K": 14, "900 K": 15}, "doping_at_that_power_factor_per_cm3": {"300 K": 1e+21, "600 K": 1e+21, "900 K": 1e+21}, "seebeck_coefficient_at_that_power_factor_microvolt_per_K": {"300 K": 166, "600 K": 232, "900 K": 278}, "gap_of_these_bands_eV": 3.62}, "structure": {"origin_choice": 2, "cell": {"a": 5.772, "c": 12.503}, "sites": [["Sr", "8i", 0.0116, 0.0116, 0.1468], ["Sn", "4c", 0, 0, 0.5], ["O", "4a", 0.75, 0.25, 0], ["O", "4e", 0.25, 0.25, 0.4753], ["O", "8i", 0.0364, 0.0364, 0.6628]], "relaxed_in": "r²SCAN", "starting_structure": "a calculated one from the Materials Project"}, "ground_state": {"method": "r²SCAN", "program": "dft", "energy_above_hull_meV_per_atom": 0, "magnetic_order": "none"}, "notes_on_the_results": {"notes": ["The holes are so heavy that they may hop rather than move in bands, which the calculation assumes.", "The bands have a gap of 3.62 eV, against a gap of 3.62 eV without spin–orbit coupling.", "The sums count the calculated bands' states within 1.2 eV of the band edges, with BoltzTraP2's limit on the Fermi function's argument (fd._FD_XMAX) set to 60. For the second set, our script finds the mean squared velocity at each energy in bins of 0.005 meV, on up to eight randomly shifted k-meshes.", "BoltzTraP2 interpolated the bands from 234 k-points that symmetry leaves distinct, and misses further points near the edges by about 2 meV. The crystal's lattice planes lie up to 12.5 Å apart, so each k-point near a band edge was put on a line of 16 across the zone, at right angles to those planes. As a check, the sums were repeated with lines of half as many, and with a Fourier series that is smoother from one line to the next, each time with other random shifts. That changes the given tables of Seebeck coefficients and conductivities by 5% or less, with a coefficient's size taken as at least 86 μV/K and at most 500. Any that it changes by over 5%, or doesn't give, is null, as is an axis's coefficient wherever its conductivity is. So is any mass or power factor that rests on one, or itself changes by over 10%, or whose best doping isn't settled.", "The highest power factor is sought among the dopings of 10¹⁷ to 10²¹ per cm³ that give the coefficient the carriers' own sign, and leave the Fermi level within 0.5 eV of the gap. At 300, 600 and 900 K it is still rising at one of those limits."]}, "run_times": {"this_property": ["r²SCAN+SOC single point with band energies, 5 runs (28 atoms, 32 k-points): from 29 s (bands at 19 k-points) to 3.6 min (bands at 93 k-points) on 16 vCPUs, summing to 7.0 min.", "BoltzTraP2, band interpolation and Boltzmann transport, 3 runs (28 atoms, 27 bands): from 30 s to 35 s (both of those: 234 irreducible k-points) on 4 vCPUs (AMD EPYC), summing to 97 s.", "Together these used 2.0 vCPU-hours."]}}